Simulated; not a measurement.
{"formula": "V2Co3B2", "space_group": "Cmmm", "property": "magnetic ground state among collinear orders", "method": {"name": "r²SCAN", "program": "dft", "known_error": "On metals of V to Ni other than oxides and halides in our tests, it told rightly whether a magnet has a net moment or is an antiferromagnet in 82 of 96, made strong magnets' net moments 14% too large on average, and gave moments to 13 of 22 that have no magnetic order. Its competing phases and elements may have used any of our builds. Put on one zero, their energies agreed within 0.13 meV per atom in nine of ten, but about one magnetic run in fifty ended in another state."}, "notes": ["The moments are spins alone, and a site's is that within a sphere whose radius is about 0.4 of its atom's shortest bond.", "A label such as Co1 counts that element's sites, in the structure's order.", "Moments that are too large can reverse the polarisation's sign, as they do in iron.", "r²SCAN puts the magnetic metals Cr, Fe and Co too low in energy beside many of their compounds, so one that has been made can seem unstable, most of all where that element is among its competing phases.", "In our tests r²SCAN made most magnetic metals' net moments too large, a few by over half. A weak moment can be several times too large, and even a large one may not be real."], "caution": "Some of these results are doubtful; see the notes after them.", "structure": {"cell": {"a": 2.931, "b": 15.468, "c": 3.022}, "sites": [["V", "4i", 0, 0.1736, 0], ["Co", "2a", 0, 0, 0], ["Co", "4j", 0, 0.4208, 0.5], ["B", "4j", 0, 0.2804, 0.5]], "relaxed_in": "r²SCAN", "starting_structure": "a calculated one from the Alexandria database"}, "values": {"magnetic_order": "ferromagnetic", "kind_of_order_is_decided_in_this_method": true, "net_moment_μB_per_formula_unit": 4.64, "magnetisation_T": 0.79, "site_moments_μB": {"V": -0.07, "Co1": 1.9, "Co2": 1.6}, "spin_polarisation_at_fermi_level_percent": -17, "list_of_orders": [{"order": "parallel spins", "energy_meV_per_magnetic_atom": 0}, {"order": "spins opposed in none of the Co1–Co2 pairs at 2.44 Å and all of the Co2–Co2 pairs at 5.48 Å", "energy_meV_per_magnetic_atom": 8.1}, {"order": "spins opposed in 1/4 of the Co1–Co2 pairs at 2.44 Å and 3/4 of the Co2–Co2 pairs at 5.48 Å", "energy_meV_per_magnetic_atom": 65}, {"order": "spins opposed in all of the Co1–Co2 pairs at 2.44 Å and none of the Co2–Co2 pairs at 5.48 Å", "energy_meV_per_magnetic_atom": 254}]}, "ground_state": {"method": "r²SCAN", "program": "dft", "energy_above_hull_meV_per_atom": 86}, "notes_on_the_results": {"notes": ["By their coarse meshes of k-points, the list's energies can be several meV off.", "The polarisation is averaged over about 0.1 eV, and is negative since it favours the minority spin.", "This is the lowest state found from 16 collinear starts. The list's distances and energies, per Co, are from rougher runs with fewer k-points, on the structure relaxed from parallel spins. With the two compared states relaxed and with the full k-points, the best other state lies 7.2 meV per Co higher. The list leaves out further states, from +99 up."]}}